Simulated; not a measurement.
{"property": "core-level binding energies and their shifts (XPS)", "surface": "bare CoSi₂(111), ending in a Si–Co–Si trilayer", "species": "Br2 (bromine), after a reaction on the surface. It is split into 2 × Br (bonded to the surface's Co and Si). Within the adsorbate 1 Br–Br bond opened.", "structure_from": "r²SCAN+rVV10 in our DFT code relaxed it, after a search with a learned potential. That search was for the whole adsorbate and met this product on the way, so other products may lie lower, and the barrier to it wasn't calculated. In that functional it lies at -3.81 eV from the clean slab and the free adsorbate.", "series": ["Core levels of the products of the adsorption of the halogens on bare CoSi₂(111), ending in a Si–Co–Si trilayer, changing the halogen", "Core levels of the products of the adsorption of Br2 on bare silicides and aluminides, changing the compound"], "slab": "The slab was cut from the bulk crystal, with 3 Si–Co–Si trilayers. The lowest is held at the bulk's places. Here its cell has 54 Si, 27 Co and 2 Br in all, on 1.10 nm², which makes 0.91 of the added species per nm².", "definition": "A binding energy is the energy that takes one electron out of that atom's core shell, with the other electrons relaxed and the nuclei held, as in the main line of an X-ray photoelectron spectrum (XPS). It counts from the Fermi level. For a shift from a gas, the clean face's work function is added. A shift is this line less the other, so that a positive one is a higher binding energy. Its initial-state part is the change in the depth of the shell's Kohn–Sham level without a hole, and its final-state part is the rest, which is negative where the hole is better screened. Satellites, multiplets and vibrations are left out.", "method": "Plane-wave PAW DFT in VASP 6.6.1, in r²SCAN, RPBE and PBEsol, all on that one structure, with a cutoff of 450 eV, real-space projectors, Gaussian smearing of 0.15 eV, a shifted 3×3 mesh, and the Coulomb kernel cut off across the vacuum. The PAW files are Si_GW, Co and Br_GW. Each energy is the difference of two self-consistent total energies, with and without the hole (ΔSCF). The hole is spherical and has no spin, and the rest of the core is frozen. The runs have no spin. The electron goes to the Fermi level. Our own classical correction, for a charge and its mirror image with the calculated dipole, takes out the repulsion of the hole's periodic images. Charges are Bader's, from critic2, and count the hole's own. They're only a rough guide to a shift, since a hole makes its atom's basin swell, and the border between two atoms of one element moves easily. So a species' gain of Bader electrons overstates what the hole draws from the slab, most of all where its atom is bonded to the surface. A bond here is a distance within about 0.4 Å of the sum of two covalent radii.", "scale": "The calculation gives only differences, so each functional is made to match one measured line of each element, which no shift depends on: Br 3d5/2 at 77.36 eV in HBr gas (as given by Beach, 1985); Co 2p3/2 at 778.06 eV from the Fermi level in CoTe₂ (as given by Shelke et al., 2025); Si 2p3/2 at 107.1 eV in SiH4 gas (our estimate from the 107.3 eV that Ozaki et al., 2016 give for Si 2p, which we take for the doublet's centre).", "known_errors": "Our lab check was on faces of metals, clean and with atoms or small molecules. r²SCAN missed 19 measured shifts of the substrate's own top atoms by 0.07 eV on average, or 20% of their mean size (RPBE by 0.06 eV and PBEsol by 0.06 eV), and by 0.1 at most, and had the right sign in 15 of the 15 of 0.2 eV or more. It missed 34 binding energies by 0.20 eV on average, or 0.05% (RPBE by 0.26 eV and PBEsol by 0.27 eV), and by 0.7 at most. In a change of those from one species or surface to another it missed by 0.29 eV, or 23% of the changes' mean size. That met our own marks. It had no case like this one, with such a species on this sort of substrate, so these values' errors may be larger. The scale of Co is set in a metallic crystal, and carries over to other materials less well. On such scales r²SCAN's binding energies of gases were off from measurements by -0.1 to +0.1 eV for Sn, -1.2 to -0.3 eV for Ti, -1.1 to -0.3 eV for Cr, +0.3 to +0.4 eV for Fe and +0.2 to +0.9 eV for Co (at most 0.3%), and no other element was tested. A distance between such a line and another element's has that error too, and shifts between like compounds should be surer. On the molecules by which we chose the PAW files, r²SCAN's shifts differed on average from those of all-electron PySCF, whose whole core relaxes, by 0.08 eV for Br (3%; 4 molecules; 0.01 eV in the final-state part alone), 0.04 eV for Co (5%; 2 molecules; 0.17 eV in the final-state part alone) and 0.18 eV for Si (7%; 6 molecules; 0.11 eV in the final-state part alone). In tests on Al, Cu or Ru, a line moved by 0.02 eV on average and 0.07 at most with the holes twice as far apart, at the same coverage (6 holes, in PBEsol); by 0.01 eV on average and 0.02 at most with a finer k-mesh (6 holes, in PBEsol); by 0.04 eV on average and 0.14 at most with a cutoff of 600 eV and exact projectors (6 holes, in r²SCAN). At the top of a tall species the holes' distance moved one by 0.11 eV. No thicker slab of a metal was tested. No shift of a surface species from a free molecule was checked against measurements, and such a one also has the error of the face's vacuum level. The lines are for this coverage, and include the field of the species in the other cells. In three PBEsol tests outside metals, a quarter of the coverage moved a line by 0.14 to 0.37 eV, or 14 to 27% of the species' change to the vacuum level. A line also depends on its structure: bonds 0.02 Å shorter moved one molecule's Hf 4f by 0.22 eV.", "substrate": {"about": "Its own lines are of a hole in a supercell of 81 atoms of the bulk crystal, at the slab's calculated lattice. The scales' crystals have lattices of their own, so even a pure metal's line can differ a little from the one that sets its scale.", "binding_energy_eV": {"Co 2p3/2": {"r²SCAN": 778.54, "RPBE": 778.61, "PBEsol": 778.59}, "Si 2p3/2": {"r²SCAN": 99.39, "RPBE": 99.5, "PBEsol": 99.58}}, "clean_face's_work_function_eV": {"r²SCAN": 5.29, "RPBE": 5.06, "PBEsol": 5.2}, "work_function_with_the_species_in_r²SCAN_eV": 5.05}, "lines": [{"line": "Br 3d5/2", "atom": "Br1", "which_is": "Br, bonded to Si and Co of the surface", "atoms_like_it_with_itself": 2, "bond_lengths_ang": {"surface Si": [2.36], "surface Co": [2.52]}, "height_over_the_clean_face's_outermost_heavy_atom_ang": 1.8, "binding_energy_eV": {"r²SCAN": 68.94, "RPBE": 69.02, "PBEsol": 69.03}, "shifts": [{"from": "free Br2's Br bonded to Br", "eV": {"r²SCAN": -3.24, "RPBE": -3.32, "PBEsol": -3.24}, "initial-state_part_in_r²SCAN_eV": -0.02, "final-state_part_in_r²SCAN_eV": -3.22}], "in_r²SCAN": {"bader_charge_without_and_with_the_hole_e": [-0.53, -0.02], "species'_gain_of_bader_electrons_with_the_hole": 0.52, "correction_for_the_hole's_images_already_included_eV": -0.01}}, {"line": "Co 2p3/2", "atom": "Co2", "which_is": "surface Co bonded to 7 Si, and to Br of the species", "atoms_like_it_with_itself": 2, "bond_lengths_ang": {"Si": "2.29 to 2.37", "species Br": [2.52]}, "height_over_the_clean_face's_outermost_heavy_atom_ang": -0.5, "binding_energy_eV": {"r²SCAN": 778.23, "RPBE": 778.29, "PBEsol": 778.3}, "shifts": [{"from": "the substrate's own line", "eV": {"r²SCAN": -0.31, "RPBE": -0.31, "PBEsol": -0.29}, "initial-state_part_in_r²SCAN_eV": -0.13, "final-state_part_in_r²SCAN_eV": -0.18}], "in_r²SCAN": {"bader_charge_without_and_with_the_hole_e": [-0.83, -0.58], "range_of_the_like_atoms'_initial-state_shifts_from_this_one_eV": [0.0, 0.06], "correction_for_the_hole's_images_already_included_eV": 0.0}}, {"line": "Si 2p3/2", "atom": "Si3", "which_is": "surface Si bonded to 3 Co and 3 Si, and to Br of the species", "atoms_like_it_with_itself": 2, "bond_lengths_ang": {"Co": [2.22, 2.23, 2.33], "Si": [2.56, 2.6, 2.61], "species Br": [2.36]}, "height_over_the_clean_face's_outermost_heavy_atom_ang": 0.0, "binding_energy_eV": {"r²SCAN": 99.35, "RPBE": 99.43, "PBEsol": 99.54}, "shifts": [{"from": "the substrate's own line", "eV": {"r²SCAN": -0.04, "RPBE": -0.07, "PBEsol": -0.04}, "initial-state_part_in_r²SCAN_eV": 0.12, "final-state_part_in_r²SCAN_eV": -0.16}], "in_r²SCAN": {"bader_charge_without_and_with_the_hole_e": [0.83, -0.13], "range_of_the_like_atoms'_initial-state_shifts_from_this_one_eV": [0.0, 0.1], "correction_for_the_hole's_images_already_included_eV": 0.0}}], "agreement_of_the_functionals": {"shifts_whose_sign_they_agree_on": 2, "shifts_whose_sign_they_disagree_on": 0, "other_shifts_within_0.1_eV_of_zero_in_one_or_more": 1, "their_mean_span": "0.04 eV, or 4% of the shifts' mean size"}, "clean_face's_top_atoms'_binding_energies_in_r²SCAN_eV": ["Si bonded to 3 Co and 3 Si, 0.0 Å deep: 98.54", "Co bonded to 7 Si, 0.7 Å deep: 778.24", "Si bonded to 4 Co and 3 Si, 1.4 Å deep: 99.23", "Si bonded to 4 Co, 2.9 Å deep: 99.33"], "structure": {"about": "In Å, with z along the outward normal. The atoms with lines are numbered, and the rest of the species and the slab's nearest atoms follow.", "cell_ang": [[11.259, 0.0, 0.0], [-5.629, 9.75, 0.0], [0.0, 0.0, 20.0]], "atoms": ["Br1 0.00 0.00 0.00", "Co2 -2.66 3.70 -2.35", "Si3 1.23 -0.71 -1.88", "Br -1.86 3.28 0.01", "Co 1.14 -2.82 -2.55", "Co 3.04 0.40 -2.55", "Si -0.69 2.63 -1.92", "Si -2.63 5.95 -1.88", "Si -4.60 2.56 -1.85", "Si -4.49 4.75 -3.28", "Co -0.74 0.44 -2.37", "Si -2.60 1.52 -3.23", "Si -2.63 3.68 -4.72", "Si -0.75 4.77 -3.28", "Si 3.06 -1.75 -3.33", "Si 1.17 1.47 -3.28", "Si -0.74 -1.73 -3.27", "Si -2.70 -0.70 -1.87"]}, "run_times": ["the ground state of a slab in VASP, in PBEsol and then RPBE and then r²SCAN (83 atoms): 1,023 s on 16 vCPUs (AMD EPYC).", "a core hole of a slab in VASP, in PBEsol and then RPBE and then r²SCAN, 3 runs (83 atoms): 1,218 to 1,927 s each on 16 vCPUs (AMD EPYC, Intel Xeon)."]}